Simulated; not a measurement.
{"material": "amorphous Ge₂₇Sb₂₅Ga₁₇Te₃₁", "family": "selector and phase-change alloys", "design": {"base": "Sb", "second": "Te", "second_percent": 31, "third": "Ge", "third_percent": 27, "fourth": "Ga", "fourth_percent": 17}, "nominal_atomic_percent": {"Ga": 17.0, "Ge": 27.0, "Sb": 25.0, "Te": 31.0}, "method": "A learned potential (a NEP) cooled 6 melts of about 100 atoms (starting temperature 1200 K) at 0.7 K/ps, under 0.3 GPa, and another, PET-MAD, annealed them. r²SCAN+rVV10 then relaxed each glass's atoms and volume at 0 K. The melts were cooled under a load, which was chosen to bring six trial glasses near their measured densities. So fast a quench leaves more disorder than a real glass has, and the composition may really crystallise or unmix. The cells were relaxed in r²SCAN+rVV10 at one k-point, without spin, first by VASP and then more tightly by our DFT code, which moved a cell's atoms by up to 0.46 Å. The density, the neighbours, the spectrum and HSE06's levels are our DFT code's, of the cells as it left them. The moduli, the formation energy and any dielectric constant are VASP's, of the cells as VASP had left them. A cell counts as relaxed if no force is over 0.15 eV/Å. A learned potential proposes how the ions follow a strain or a field, and directions in which it slides are pinned. That can leave one cell's modulus a fifth too high. The moduli are Voigt's averages, an upper bound. Neighbours are counted within 0.4 Å of the sum of their covalent radii but not across four-membered rings, and their means are over the atoms. The mean bond length averages each kind of bond's median. The formation energy is from the elements' crystals and molecules, whose runs had their own cutoff and k-meshes, with no correction. The electrons' responses are plain r²SCAN's. The spectrum is our DFT code's, of independent electrons on a 2×2×2 mesh, with the empty bands raised by HSE06's shift. Tauc's line is fitted where α is 100,000 to 400,000 per cm. The index is at 1550 nm, from that spectrum alone. The index leaves out the defects' absorption, below the Tauc gap or under 0.25 eV in r²SCAN. A nearly gapless cell's index can be a fifth from the others'. The gap between a cell's HSE06 levels is left out where its gap at Γ in r²SCAN+rVV10 is under 0.25 eV, as such a cell may have a lower state with spin. In plain r²SCAN the mean gap of the cells whose HSE06 gaps are given is 0.36 eV at Γ, but 0.18 eV on the spectrum's mesh, so a gap at Γ can overstate a cell's band gap.", "check_against_measurements": {"summary": "Against measurements on chalcogenide films and glasses, this method's mean error, and its root-mean-square error in a change, were: density 3% low and 4% (32 cases, and 1 with no value); Young's modulus 14% low and 20% (32 cases); index 7% high and 11% (18 cases); dielectric constant κ 4% high and 24% (8 cases, and 2 with no value); Tauc gap 22% low and 29% (27 cases). Over amorphous materials of all sorts, they were 1% high and 2% for 50 bond lengths, and 1% high and 13% for 53 coordination numbers. Between like materials the Tauc gap did no better than predicting no change. There were too few cases to judge dielectric constant κ. No formation energy or thermal conductivity was compared. The check didn't have our DFT code's relaxation, spectra and levels, so the errors with those are untested.", "properties": {"density": {"bar": "met", "least_change_taken_as_resolved": "10%"}, "Young's modulus": {"bar": "missed, with an error in a change of 20%, against a bar of 13% and 44% for predicting no change", "least_change_taken_as_resolved": "22%"}, "refractive index": {"bar": "missed, with an error in a change of 11%, against a bar of 3.5% and 22% for predicting no change", "least_change_taken_as_resolved": "13%"}, "mean bond length": {"bar": "missed, with an error in a change of 2.7% among films, against a bar of 2% and 22% for predicting no change", "least_change_taken_as_resolved": "4%"}, "mean coordination number": {"bar": "missed, with an error in a change of 13% (15% among films), against a bar of 10% and 69% for predicting no change", "least_change_taken_as_resolved": "17%"}}, "failed": {"Tauc gap, between like materials": "an error in a change of 29%, against a bar of 9% and 24% for predicting no change"}}, "density_g_per_cm3": {"mean": 5.627, "standard_error": 0.016, "cells": 6}, "youngs_modulus_gpa": null, "refractive_index": {"mean": 4.742, "standard_error": 0.081, "cells": 6}, "tauc_gap_ev": {"mean": 0.436, "standard_error": 0.029, "cells": 6}, "mean_coordination": {"mean": 3.33, "standard_error": 0.018, "cells": 6}, "mean_bond_length_angstrom": {"mean": 2.674, "standard_error": 0.002, "cells": 6}, "formation_energy_ev_per_atom": {"mean": -0.001, "standard_error": 0.004, "cells": 6}, "reuss_lower_bound_on_youngs_modulus_gpa": null, "neighbours": {"Ga": {"Ga": {"number": 0.078, "median_distance_angstrom": 2.449}, "Ge": {"number": 0.863, "median_distance_angstrom": 2.472}, "Sb": {"number": 0.725, "median_distance_angstrom": 2.697}, "Te": {"number": 2.294, "median_distance_angstrom": 2.669}}, "Ge": {"Ga": {"number": 0.543, "median_distance_angstrom": 2.472}, "Ge": {"number": 1.42, "median_distance_angstrom": 2.479}, "Sb": {"number": 1.006, "median_distance_angstrom": 2.681}, "Te": {"number": 0.914, "median_distance_angstrom": 2.683}}, "Sb": {"Ga": {"number": 0.493, "median_distance_angstrom": 2.697}, "Ge": {"number": 1.087, "median_distance_angstrom": 2.681}, "Sb": {"number": 1.093, "median_distance_angstrom": 2.9}, "Te": {"number": 0.607, "median_distance_angstrom": 2.89}}, "Te": {"Ga": {"number": 1.258, "median_distance_angstrom": 2.669}, "Ge": {"number": 0.796, "median_distance_angstrom": 2.683}, "Sb": {"number": 0.489, "median_distance_angstrom": 2.89}}}, "spectrum": {"note": "Near and below the gap it includes the defect states that so fast a quench leaves. There one cell's transition can dominate, and so coarse a mesh can exaggerate it. Points that those lowest transitions dominate are left out.", "photon_energy_ev": [0.9, 1.4, 1.9, 2.4, 2.9, 3.4], "epsilon_2": [8.639, 12.099, 15.361, 16.971, 18.139, 17.241]}, "each_cells_hse06_gap_between_levels_at_gamma_ev": [null, null, 0.493, 0.687, 0.588, 0.422], "hse06_shift_of_the_spectrum_ev": 0.24, "each_cells_refractive_index": [4.555, 4.568, 4.911, 5.024, 4.811, 4.609], "notes_on_the_results": {"why_null": "Values of youngs_modulus_gpa and reuss_lower_bound_on_youngs_modulus_gpa that aren't known to be sound are left out.", "remarks": ["Cell 1 gave no response to a field. As VASP had left it, its gap in r²SCAN is under 0.25 eV, which is too narrow for a finite field.", "Cell 2 gave no response to a field. As VASP had left it, its gap in r²SCAN is under 0.25 eV on the spectrum's finer mesh, which is too narrow for a finite field, and its response is left out.", "Cell 3 gave no response to a field. As VASP had left it, its gap in r²SCAN is under 0.25 eV, which is too narrow for a finite field.", "Cell 4 gave no response to a field. As VASP had left it, its Born charges missed their sum rule by over 0.1 e an atom, as a stalled run's can, and it is left out.", "HSE06's highest filled and lowest empty levels at Γ may be a defect's.", "HSE06's shift is how much further apart it puts the six levels on each side of the gap, on average, than r²SCAN does.", "Tauc's line is fitted to the cells' mean r²SCAN spectrum of independent electrons, raised by HSE06's shift, where α is 100,000 to 400,000 cm⁻¹.", "The cells that have a spectrum have a mean density of 5.627 g/cm³.", "These cells' mean spectrum absorbs at the index's wavelength (α is about 70,000 cm⁻¹), so that figure is the real part."]}, "run_times": ["melt and quench on a learned NEP in LAMMPS, and an anneal on PET-MAD-S 1.6, 6 runs (100 atoms): 735 to 1,017 s each on 4 vCPUs (AMD EPYC, Intel Xeon).", "r²SCAN+rVV10 relaxation in our DFT code, 6 runs (100 atoms): 65 to 126 s each on 8 vCPUs (AMD EPYC).", "r²SCAN optical spectrum and HSE06 levels in our DFT code, 6 runs (100 atoms): 120 to 184 s each on 16 vCPUs (AMD EPYC, Intel Xeon)."]}